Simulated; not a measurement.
{"series": "Guests making the same hops into vacancies of amorphous W₆₄B₂₀N₁₆, in which only the guest changes", "guest": "In", "host": "amorphous W₆₄B₂₀N₁₆", "what": "One In atom on a site of W, hopping into a vacancy of that site's element beside it. A real glass needn't diffuse by vacancies, which can close up, above all when it's warm.", "method": "Plane-wave PAW DFT in our DFT code, in neutral cells at the host's own lattice, with a Gaussian smearing of 0.1 eV and no vibrational terms. r²SCAN relaxed the atoms to about 0.025 eV/Å, and ran climbing-image elastic bands to 0.06, at the one k-point (¼, ¼, ¼) and without the program's default test that a top has only one unstable direction. Its energies are single points with a search for lower electronic states, on a shifted 2×2×2 mesh, with a smooth cutoff centred on 510 eV, and are extrapolated to no smearing. PBEsol and RPBE have the same structures, scaled to the host's volume in that functional, with no relaxation or search of their own, so a very low barrier can come out negative. They start from r²SCAN's state, or for a foreign guest from V to Ni afresh, with a moment on it.", "search": "The learned potential PET-MAD-S 1.6 tried 24 random vacancies, each with up to three of its nearest like atoms. 24 stayed open at both ends of a hop with a barrier, and each took its easiest such hop. r²SCAN ran 12 of them for the host's own atom, and these are among those that it confirmed. So they aren't a fair sample of all its sites, and probably favour that atom over a guest. A guest starts from that atom's band. The potential also relaxed three bowed paths for it, and r²SCAN ran the lowest that went another way, if that was about as low. Other neighbours' hops, and the vacancy's way back round the guest, weren't tried.", "definitions": "The substitution energy is that of exchanging a host atom for the guest, with both elements as reservoirs. It and the binding count from any lower state to which the host relaxed once its atom was put back (host_settled_by_eV). A vacancy's formation energy is against its own element too. The binding is positive where the guest makes the vacancy cheaper to form. The barrier is the path's top over its start. The activation over the host's own atom is the guest's barrier, less that atom's on the same hop and less the binding. An element's reference is its crystal, relaxed in each functional: body-centred tetragonal In; body-centred cubic W. A rate is (kT/h) exp(−barrier/kT), with that prefactor assumed, for a guest that is already at the start. It ignores the hop back, and so is no rate of diffusion. Neighbours lie within 0.45 Å of the sum of the two covalent radii. Charges and volumes are Bader's, and are null where the program warned of unstable basins at or beside the guest, and for Be, whose charges proved erratic. Moments are Hirshfeld's, and in a host that is otherwise no magnet a small one on the cell alone may be an artefact. atoms_near lists those within 3.6 Å of the guest, by their x, y and z from it in Å. band is at the one k-point, and gives each image's distance of the guest from its start in Å, and its energy in eV. Of the other bands, an unfinished one was usually stopped as too high, so its top is no saddle, and one to no well ends under 0.05 eV below its top. band's_warnings are the program's own codes. estimated_change_at_a_relaxed_volume_eV comes from the pressures and the bulk modulus, and isn't included in any value.", "lab_check": "This sort of host hasn't been checked. In metallic glasses, changes between guests in the main method's mean activation over the host's own atom missed those in measured activation energies of diffusion by 105% of their size.", "known_errors": "Sites differ, and one guest's barriers in one host scatter by a median 60% of their mean. A missed path leaves a barrier too high. Twice as many bowed paths from another seed moved 48 barriers by a mean of 0.000 eV (0.0% of their mean size). Going from the one k-point to the mesh moved 1309 barriers of voids and vacancies by a mean of 0.05 eV (5% of their mean size), and a 3×3×3 mesh then moved 16 voids' barriers by a mean of 0.02 eV (1% of their mean size). VASP's r²SCAN, on the same structures, differed from 23 barriers by a mean of 0.005 eV (0.5% of their mean size). The test of a top's order left 13 voids' barriers unchanged, 12 of them in metallic glasses. Three more, in trial cells of nitrides, gave no comparison, as the repeat found a lower start. No larger cell was tried.", "the_host": {"cells": "3 periodic cells with no surface, chosen from four or five for a low energy and no strong Bragg peak, though so small a cell can be partly ordered or demixed. Learned potentials quenched them from the melt (NEP89, under 1 GPa, at about 10 and 200 K/ps; PET-MAD-S 1.6 at about 400 K/ps), with springs to keep hot anions from pairing. The learned PET-MAD-S 1.6 annealed each briefly and kept whichever of 630 or more local disturbances, swaps of unlike atoms among them, lowered it, and r²SCAN relaxed it to about zero stress. Such a glass can still settle further, and a deposited film can be more porous, less pure or crystalline.", "atoms_in_a_cell": {"B": 22, "N": 18, "W": 70}, "in_r²SCAN_without_spin": {"density_g_cm3": 16.06, "one_cell's_rough_bulk_modulus_GPa": 290, "states_at_the_Fermi_level_per_eV_and_atom": 0.43, "mean_Bader_charges_e": {"B": -0.95, "N": -1.54, "W": 0.7}}}, "over_the_hops": {"on_W_sites": {"substitution_energy_eV": {"count": 4, "mean": {"r²SCAN": 2.35, "PBEsol": 2.37, "RPBE": 2.48}, "r²SCAN's_range": [1.55, 3.16], "r²SCAN's_standard_error": 0.33, "methods'_agreement_beyond_0.05_eV": {"on_each_member's_sign": {"agree": 4, "disagree": 0}, "on_each_pair's_order": {"agree": 6, "disagree": 0}}}, "binding_to_the_vacancy_eV": {"count": 1, "mean": {"r²SCAN": 0.92, "PBEsol": 0.89, "RPBE": 0.94}, "methods'_agreement_beyond_0.05_eV": {"on_each_member's_sign": {"agree": 1, "disagree": 0}}}, "barrier_eV": {"count": 1, "mean": {"r²SCAN": 0.23, "PBEsol": 0.17, "RPBE": 0.19}, "methods'_agreement_beyond_0.05_eV": {"on_each_member's_sign": {"agree": 1, "disagree": 0}}}, "activation_over_the_host's_own_atom_eV": {"count": 1, "mean": {"r²SCAN": -1.7, "PBEsol": -1.42, "RPBE": -1.53}, "methods'_agreement_beyond_0.05_eV": {"on_each_member's_sign": {"agree": 1, "disagree": 0}}}}}, "hops": [{"hop": 1, "cell": 2, "between_sites_of": "W", "barrier_eV": {"r²SCAN": 0.23, "PBEsol": 0.17, "RPBE": 0.19}, "end_over_start_eV": {"r²SCAN": 0.13, "PBEsol": 0.15, "RPBE": 0.15}, "substitution_energy_eV": {"r²SCAN": 2.22, "PBEsol": 2.22, "RPBE": 2.36}, "binding_to_the_vacancy_eV": {"r²SCAN": 0.92, "PBEsol": 0.89, "RPBE": 0.94}, "activation_over_the_host's_own_atom_eV": {"r²SCAN": -1.7, "PBEsol": -1.42, "RPBE": -1.53}, "barrier_of_the_host's_own_atom_eV": {"r²SCAN": 1.01, "PBEsol": 0.71, "RPBE": 0.78}, "vacancy's_formation_energy_with_no_guest_eV": {"r²SCAN": 1.49, "PBEsol": 1.82, "RPBE": 1.51}, "log10_of_the_hop's_rate_per_s": {"100 °C": {"r²SCAN": 9.8, "PBEsol": 10.5, "RPBE": 10.3, "spread": 0.7}, "400 °C": {"r²SCAN": 11.5, "PBEsol": 11.8, "RPBE": 11.7, "spread": 0.3}}, "in_r²SCAN": {"with_no_vacancy": {"distance_from_the_site_Å": 0.1, "neighbours": {"B": {"count": 2, "shortest_Å": 2.33, "mean_Å": 2.39}, "N": {"count": 1, "shortest_Å": 2.18, "mean_Å": 2.18}, "W": {"count": 10, "shortest_Å": 2.71, "mean_Å": 3.04}}, "charge_e": 0.72, "volume_Å³": 14.1, "moment_μB": 0.0}, "at_the_start": {"neighbours": {"B": {"count": 2, "shortest_Å": 2.32, "mean_Å": 2.38}, "N": {"count": 1, "shortest_Å": 2.5, "mean_Å": 2.5}, "W": {"count": 8, "shortest_Å": 2.77, "mean_Å": 2.98}}, "charge_e": 0.67, "volume_Å³": 15.5, "moment_μB": 0.0, "atoms_near": "B -0.34 2.22 -0.59; B -1.84 0.13 1.60; N 2.14 -1.08 -0.70; N -1.10 -0.88 -2.35; W 1.13 -0.53 -2.48; W -0.61 2.20 1.58; W 0.12 -0.15 2.90; W 1.77 -1.91 1.32; W -1.30 -2.35 1.16; N 0.44 -2.90 0.10; W -0.86 1.30 -2.58; W -2.63 1.84 0.02; B 2.41 0.00 2.23; W -2.58 -1.79 -1.13; B 2.60 1.93 -1.18"}, "at_the_top": {"neighbours": {"B": {"count": 2, "shortest_Å": 2.29, "mean_Å": 2.48}, "N": {"count": 1, "shortest_Å": 2.36, "mean_Å": 2.36}, "W": {"count": 9, "shortest_Å": 2.71, "mean_Å": 3.1}}, "charge_e": 0.74, "volume_Å³": 15.4, "moment_μB": 0.0, "atoms_near": "B -0.87 2.00 -0.71; N 1.75 -1.36 -0.79; B -2.25 -0.12 1.44; W -1.10 1.99 1.48; W 0.66 -0.80 -2.56; W -0.38 -0.40 2.80; W 1.32 -2.20 1.24; B 1.92 -0.28 2.18; B 2.12 1.69 -1.31; N -1.57 -1.15 -2.38; N -0.02 -3.10 -0.05; W -1.33 1.02 -2.67; W -1.71 -2.59 1.04; W 0.98 3.25 -0.01; W 1.27 2.03 2.47; W -3.10 1.58 -0.11; W 3.27 -0.13 -1.36; B -0.34 2.95 -1.99"}, "moving_most_across_the_top": "the guest", "at_the_end": {"neighbours": {"B": {"count": 3, "shortest_Å": 2.32, "mean_Å": 2.49}, "N": {"count": 1, "shortest_Å": 2.27, "mean_Å": 2.27}, "W": {"count": 9, "shortest_Å": 2.7, "mean_Å": 3.01}}, "charge_e": 0.8, "volume_Å³": 14.8, "moment_μB": 0.0}, "jump_Å": 1.23, "neighbours_left_behind": 4, "other_atoms_that_moved_over_1_Å": [], "band": [[0.0, 0.0], [0.0, 0.09], [0.0, 0.13], [0.3, 0.15], [0.6, 0.16], [0.9, 0.12], [1.2, 0.05]], "moved_with_spin": false, "rise_in_the_cell's_pressure_from_start_to_top_GPa": -0.26, "estimated_change_at_a_relaxed_volume_eV": {"barrier": 0.0}}}, {"hop": 2, "cell": 2, "between_sites_of": "W", "no_barrier": "From both sites the guest relaxed to within 1 Å of one place, so it makes no hop between them.", "no_binding": "The guest's places with and without the vacancy are 2.2 Å apart, so the difference between two sites would count as binding.", "doubts": ["At the start, the guest lies over 1 Å from its place in the hop of the host's own atom."], "substitution_energy_eV": {"r²SCAN": 2.47, "PBEsol": 2.56, "RPBE": 2.6}, "barrier_of_the_host's_own_atom_eV": {"r²SCAN": 1.18, "PBEsol": 1.02, "RPBE": 1.04}, "vacancy's_formation_energy_with_no_guest_eV": {"r²SCAN": 1.67, "PBEsol": 1.92, "RPBE": 1.61}, "in_r²SCAN": {"with_no_vacancy": {"distance_from_the_site_Å": 0.1, "neighbours": {"B": {"count": 3, "shortest_Å": 2.52, "mean_Å": 2.62}, "N": {"count": 1, "shortest_Å": 2.29, "mean_Å": 2.29}, "W": {"count": 10, "shortest_Å": 2.73, "mean_Å": 2.9}}, "charge_e": 0.54, "volume_Å³": 13.9, "moment_μB": 0.0}, "at_the_start": {"neighbours": {"B": {"count": 2, "shortest_Å": 2.36, "mean_Å": 2.48}, "W": {"count": 9, "shortest_Å": 2.74, "mean_Å": 3.02}}, "charge_e": 0.46, "volume_Å³": 16.9, "moment_μB": 0.0, "atoms_near": "B -0.50 1.74 1.52; B -1.06 -1.93 -1.38; N 2.06 0.16 1.78; W -2.54 -1.01 0.13; W 2.01 1.22 -1.54; W 2.50 -1.28 0.52; N 0.65 0.34 -2.78; W -2.35 1.69 0.30; W 1.41 -1.60 -2.06; W 0.32 2.99 -0.01; W 0.46 -3.14 -0.22; W -1.64 0.43 2.77; W 1.17 1.62 2.85"}}}, {"hop": 3, "cell": 3, "between_sites_of": "W", "no_barrier": "The guest hardly rests at its start, as its path rises by under 0.05 eV, on the band or in the single points.", "no_binding": "The pair falls from its start with hardly any barrier, so that is no resting place.", "substitution_energy_eV": {"r²SCAN": 1.55, "PBEsol": 1.7, "RPBE": 1.73}, "barrier_of_the_host's_own_atom_eV": {"r²SCAN": 0.77, "PBEsol": 0.74, "RPBE": 0.65}, "vacancy's_formation_energy_with_no_guest_eV": {"r²SCAN": 1.85, "PBEsol": 2.05, "RPBE": 1.83}, "in_r²SCAN": {"with_no_vacancy": {"distance_from_the_site_Å": 0.5, "neighbours": {"N": {"count": 2, "shortest_Å": 2.43, "mean_Å": 2.49}, "W": {"count": 10, "shortest_Å": 2.68, "mean_Å": 2.92}}, "charge_e": 0.38, "volume_Å³": 15.2, "moment_μB": 0.0}, "at_the_start": {"neighbours": {"N": {"count": 1, "shortest_Å": 2.39, "mean_Å": 2.39}, "W": {"count": 10, "shortest_Å": 2.65, "mean_Å": 3.0}}, "charge_e": 0.37, "volume_Å³": 17.1, "moment_μB": 0.0, "atoms_near": "N -0.40 1.99 -1.25; W 0.07 -2.63 -0.30; W 0.09 -1.57 2.30; W 0.92 2.64 0.61; W -0.17 1.10 2.64; W -1.77 2.26 0.23; N 1.94 0.85 -2.04; W 2.44 -1.68 0.43; W -1.85 0.80 -2.33; W -2.32 -1.80 -1.25; B 1.67 -2.08 -1.80; W 3.08 0.97 -0.24; W 1.00 -0.52 -3.28"}}}, {"hop": 4, "cell": 3, "between_sites_of": "W", "no_barrier": "From both sites the guest relaxed to within 1 Å of one place, so it makes no hop between them.", "no_binding": "The guest's places with and without the vacancy are 2.3 Å apart, so the difference between two sites would count as binding.", "doubts": ["At the start, the guest lies over 1 Å from its place in the hop of the host's own atom."], "substitution_energy_eV": {"r²SCAN": 3.16, "PBEsol": 3.01, "RPBE": 3.23}, "barrier_of_the_host's_own_atom_eV": {"r²SCAN": 0.58, "PBEsol": 0.49, "RPBE": 0.55}, "vacancy's_formation_energy_with_no_guest_eV": {"r²SCAN": 2.36, "PBEsol": 2.52, "RPBE": 2.25}, "in_r²SCAN": {"with_no_vacancy": {"distance_from_the_site_Å": 0.1, "neighbours": {"B": {"count": 4, "shortest_Å": 2.25, "mean_Å": 2.33}, "W": {"count": 9, "shortest_Å": 2.69, "mean_Å": 2.97}}, "charge_e": 0.42, "volume_Å³": 14.1, "moment_μB": 0.0}, "at_the_start": {"neighbours": {"B": {"count": 2, "shortest_Å": 2.36, "mean_Å": 2.4}, "W": {"count": 9, "shortest_Å": 2.74, "mean_Å": 2.92}}, "charge_e": 0.22, "volume_Å³": 16.5, "moment_μB": 0.0, "atoms_near": "B -1.41 -1.67 0.89; B 1.24 1.74 1.15; W 0.94 -2.47 -0.69; W -0.39 2.76 0.06; W 2.79 -0.15 0.53; W -2.76 0.34 0.68; W -0.26 -0.88 -2.73; W -0.54 1.46 2.46; W -1.98 1.08 -1.85; W 2.16 0.02 -2.08; W -2.59 -1.69 -1.24; N -0.92 -2.59 -1.98; N 3.11 1.49 -0.89; N -2.38 0.55 2.64"}}}], "run_times": ["r²SCAN relaxations and elastic bands in our DFT code, for a hop into a vacancy, 4 runs (109 atoms): 33 to 39 s each on one H200.", "searches for lower electronic states, and single points in r²SCAN, PBEsol and RPBE, in our DFT code, 7 runs (109 to 110 atoms): 34 to 102 s each on one H200.", "a search for paths on the learned potential PET-MAD-S 1.6, 4 runs (109 atoms): 47 to 67 s each on 4 vCPUs (AMD EPYC, Intel Xeon).", "r²SCAN relaxations and elastic bands in our DFT code, for a hop into a vacancy, 4 runs (109 atoms): 18 to 38 s each on one H100.", "searches for lower electronic states, and single points in r²SCAN, PBEsol and RPBE, in our DFT code, 8 runs (109 to 110 atoms): 31 to 91 s each on one H100.", "r²SCAN relaxations in our DFT code, of a guest on the host's site, 4 runs (110 atoms): 152 to 222 s each on 8 vCPUs (AMD EPYC 9755, Intel Xeon 6975P-C).", "r²SCAN relaxation of an element's crystal in our DFT code, 2 runs (1 atoms): 9 to 19 s each on 8 vCPUs (AMD EPYC).", "PBEsol relaxation of an element's crystal in our DFT code, 2 runs (1 atoms): 7 to 16 s each on 8 vCPUs (AMD EPYC).", "RPBE relaxation of an element's crystal in our DFT code, 2 runs (1 atoms): 8 to 20 s each on 8 vCPUs (AMD EPYC)."]}